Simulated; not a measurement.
{"formula": "HoPO4", "space_group": "I4_1/amd", "property": "the elastic constants, and the bulk, shear and Young's moduli", "method": {"name": "small strains, starting from the crystal as relaxed in r²SCAN", "program": "VASP 6.6.1", "run_in": "r²SCAN", "as_run": ["VASP strained the relaxed crystal, in r²SCAN."], "by_quantity": ["bulk modulus: r²SCAN, Hill's mean"], "in_general": "The cell is strained slightly along each independent direction, its atoms are relaxed, and the elastic constants are read from the stresses, in the ground state's own method and magnetic order. The moduli are Hill's means for a dense polycrystal at 0 K. They say how a perfect crystal gives at first, and nothing of when it yields or breaks. Our DFT code, VASP or ABINIT gives the forces and stresses, and our own scripts fit the constants to them. Outside our DFT code they also relax the atoms, and they correct VASP's stress for its cutoff.", "caveats": ["Our PAW files hold the 4f electrons of Ho in the core, as those of a trivalent ion, so its 4f moments and levels are left out unless a method treats that shell by name."]}, "notes": ["VASP strained the relaxed crystal, in r²SCAN."], "caution": "Some of these results are doubtful; see the notes after them.", "values": {"bulk_modulus_in_GPa": 157, "shear_modulus_in_GPa": 69, "Young's_modulus_in_GPa": 180}, "structure": {"origin_choice": 2, "cell": {"a": 6.863, "c": 5.996}, "sites": [["Ho", "4a", 0, 0.75, 0.125], ["P", "4b", 0, 0.25, 0.375], ["O", "16h", 0, 0.0747, 0.2148]], "relaxed_in": "r²SCAN", "starting_structure": "a measured one from the Crystallography Open Database"}, "notes_on_the_results": {"notes": ["Elastic constants in GPa (atoms relaxed under strains of about 1%, x along a and y in the plane of a and b): C₁₁ = 290, C₁₂ = 33.0, C₁₃ = 106, C₃₃ = 388, C₄₄ = 79.9, C₆₆ = 19.6.", "A polycrystal, by Hill's mean: bulk modulus 157 GPa, shear modulus 68.8 GPa, Young's modulus 180 GPa, Poisson's ratio 0.31. The crystal is so anisotropic that the mean is only a rough guide, since Reuss's and Voigt's bounds put the shear modulus between 53.6 and 84.1 GPa."]}, "run_times": {"this_calculation": ["The learned potential PET-OMat, finite-difference Hessian to precondition DFT's relaxation, 4 runs (12 atoms): 9 to 10 s each on 4 vCPUs (AMD EPYC), summing to 38 s.", "VASP, r²SCAN relaxation in a fixed cell for the elastic constants, 4 runs (12 atoms, 5×5×5 k-mesh, 3 steps): 2.0 to 4.0 min each on 16 vCPUs, summing to 12 min.", "Together these used 3.1 vCPU-hours."]}}